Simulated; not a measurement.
{"formula": "TbOs2Si2", "space_group": "I4/mmm", "property": "core-level shift in X-ray photoemission", "of": {"line": "Os 4f", "reference": "osmium, in space group 194"}, "method": {"name": "r²SCAN without spin–orbit coupling, with a core electron lifted to the Fermi level on one atom in a supercell of 40 atoms, and the valence electrons relaxed (ΔSCF). Our own script subtracts the reference crystal's result", "program": "VASP 6.6.1", "known_error": "In our tests on 43 lines of metals it missed the measured shifts by 0.3 eV on average, and Pd's and Pt's in intermetallics were about 0.6 too high."}, "notes": ["A positive shift is a higher binding energy than the reference's. The initial-state part is from the level's depth in the ground state, and the screening part is positive where the hole is screened less well than in the reference. Satellites, vibrations and surfaces are left out.", "The level's depth is from the crystal's own cell, and the screening part from two runs of the supercell with the same settings, with the hole and without. There the hole's atom is a species of its own, and the others may have softer PAW files.", "The reference was calculated at its measured structure.", "The remaining notes are on the crystal's structure and ground state.", "Tb is calculated as trivalent, with its 4f electrons held in the core, so their moment and levels are left out. Its PAW file is pslibrary's, regenerated with an added f projector that was set by agreement with VASP.", "The ground state's values with spin–orbit coupling are our DFT code's without it, plus the changes that VASP finds in r²SCAN, since our DFT code can't add it with our PAW files that hold 4f electrons in the core."], "values": {"binding_energy_from_the_fermi_level_eV": 49.53, "binding_energy_shift_eV": -1.17, "initial_state_part_eV": -1.34, "screening_part_eV": 0.17, "counted_from": "the Fermi level", "reference_counted_from": "the Fermi level"}, "structure": {"cell": {"a": 4.166, "c": 9.625}, "sites": [["Tb", "2a", 0, 0, 0], ["Os", "4d", 0, 0.5, 0.25], ["Si", "4e", 0, 0, 0.3701]], "relaxed_in": "r²SCAN", "starting_structure": "a measured one from the Crystallography Open Database"}, "ground_state": {"method": "r²SCAN", "program": "our DFT code", "energy_above_hull_meV_per_atom": 0, "magnetic_order_without_4f_moments": "none"}, "run_times": {"this_property": ["VASP, r²SCAN ground state with its core levels, 2 runs: 22 s (2 atoms, 8,640 k-points) and 42 s (5 atoms, 1,125 k-points) on 16 vCPUs (AMD EPYC).", "VASP, r²SCAN ΔSCF core-level binding energy from a ground state and a core-hole run, 2 runs: 5.2 min (40 atoms, 32 k-points) and 7.7 min (36 atoms, 4×4×4 k-mesh) on 16 vCPUs (AMD EPYC).", "Together these used 3.7 vCPU-hours.", "Its runs, timed or not, include those on its reference."]}}